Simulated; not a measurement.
{"property": "migration barrier of a dopant or an impurity", "host": "AlN", "host_structure": "wurtzite", "guest": "Co", "defect": "interstitial Co", "charge": 0, "unpaired_electrons": 1, "choice_of_charge": "A rough first look in r²SCAN tried the charges +3, +2, +1 and 0. This one was taken as the lowest of those over part of the gap. It needn't be the stable one at a given Fermi level.", "definition": "The highest point of the lowest path that was found on which the guest can travel without end in at least one direction, counted from the defect's lowest form (a form is a relaxed local minimum), at a fixed charge and spin. As for diffusion in equilibrium, the path needn't pass through that form, though a guest that starts there has to get out of it first. The guest may take a host atom's site while that atom stays beside it (within 3.3 Å for the lowest form, unless the path has a lower one, and about 4.7 Å on the way, or 0.3 Å more in the larger cell). It leaves out the energy to form the defect, and any trapping at others.", "method": "Plane-wave PAW DFT in our DFT code, on the host's r²SCAN lattice, with the supercell fixed and all atoms free. Forms were relaxed from many starts and joined by climbing-image elastic bands, in r²SCAN at 420 eV, in 96 sites with one mean-value k-point. The search then went on from its low forms and hops in 300 sites with the Γ point. In all it took 104 relaxations and 90 bands in r²SCAN. r²SCAN's barrier is from single points on the deciding structures, at 520 eV with one mean-value k-point. HSE06's adds to each of those the change from r²SCAN to HSE06 in the 96-site cell, where both relaxed the forms and the bands. HSE06 had no search of its own. The number of unpaired electrons was held, and a path on which it changes could be lower. There is no zero-point, thermal, spin–orbit or added dispersion term.", "known_errors": "Against measured barriers of interstitials, r²SCAN missed 13 in covalent semiconductors, mostly silicon, by 0.11 eV on average (at worst 0.75 too low); 5 of H, Li and He in TiO₂, SnO₂ and In₂O₃ by 0.42 eV on average (at worst 1.15 too low); and 10 loosely measured ones, most in nitrides, by 0.43 eV on average (at worst 1.15 too low). HSE06 did about as well. None was of a halogen or in HfO₂, ZrO₂ or Al₂O₃, and a measured barrier can include trapping or be along a harder direction. The search can miss a lower form or path. A second one, with other random starts and twice the effort, moved 3 of 97 barriers by over 0.1 eV. VASP, on the same structures, came within 0.02 eV of 18 r²SCAN barriers of closed-shell defects in hosts with a gap, on average, and 0.11 at worst.", "doubts": ["Some of these results are doubtful; see the notes after them."], "migration_barrier_eV": {"r2SCAN": 0.8, "HSE06": 0.76}, "r2SCAN_barrier_is_for_travel": "within the (0 0 1) plane", "directions": {"about": "These are r²SCAN's as relaxed, and those by extent count from form A. Directions and planes are in the conventional cell, and stand for their equivalents, which together may span more dimensions than one path does. All but the lowest had a lighter search, and so are upper bounds.", "r2SCAN_barriers_by_extent_of_travel_eV": {"within the (0 0 1) plane": 0.79, "in all three dimensions": 2.03}}, "path": {"about": "Structures and energies here are r²SCAN's as relaxed, before the final single points, and energies count from form A. A letter stands for all of a form's copies by symmetry, and a hop may be taken either way. Up to five of the lowest forms are listed, with those on the path. Other atoms than those named may lie well off their sites.", "forms": {"A": {"r2SCAN_energy_eV": 0.0, "is": "Co between the sites. Nearest to the guest are 3 N at 1.87 to 1.99 Å and 4 Al at 2.16 to 2.33 Å."}, "B": {"r2SCAN_energy_eV": 0.69, "is": "Co between the sites. Nearest to the guest are 1 N at 1.80 Å, 1 Al at 2.05 Å and 2 N at 2.19 Å."}, "C": {"r2SCAN_energy_eV": 0.73, "is": "Co between the sites. Nearest to the guest are 2 N at 1.84 to 1.89 Å and 2 Al at 2.06 to 2.18 Å."}, "D": {"r2SCAN_energy_eV": 1.37, "is": "Co between the sites. Nearest to the guest are 1 N at 1.75 Å, 1 N at 1.97 Å and 3 Al at 2.03 to 2.18 Å."}}, "hops": [{"hop": 1, "between": ["A", "B"], "largest_moves": "Co by 2.2 Å", "r2SCAN_energies_along_it_eV": [0.0, 0.63, 0.79, 0.73, 0.75, 0.75, 0.69], "is_the_highest": true, "its_moments_or_occupations_change_on_the_way": true}], "a_sequence_of_hops_that_repeats": [1, 1], "at_the_highest_saddle": "Nearest to the guest are 2 N at 1.90 to 2.04 Å, 3 Al at 2.11 to 2.35 Å and 1 N at 2.28 Å."}, "r2SCAN_as_relaxed_by_sites_in_the_supercell_eV": {"96": 0.63, "300": 0.79, "96, for the larger cell's form and saddle": 0.63}, "structures": {"about": "The cells are the host's r²SCAN ones. The atoms are those within 4.5 Å of the guest, in Å from it, as r²SCAN relaxed them. The saddle needn't lie beside the lowest form.", "space_group": "P6_3mc (186)", "conventional_cell_ang": [[3.107, 0.0, 0.0], [-1.553, 2.69, 0.0], [0.0, 0.0, 4.978]], "supercell_ang": [[0.0, 0.0, 14.935], [15.533, 0.0, 0.0], [-7.767, 13.452, 0.0]], "lowest_form": ["Co 0.00 0.00 0.00", "N 0.00 1.83 0.41", "N -1.61 -1.08 0.44", "N 1.61 -1.08 0.44", "Al -1.65 0.82 1.13", "Al 1.65 0.82 1.13", "Al 0.00 -1.99 1.08", "Al 0.00 1.74 -1.55", "Al -1.54 -1.04 -1.52", "Al 1.54 -1.04 -1.52", "N 1.57 0.79 -2.09", "N -1.57 0.79 -2.10", "N 0.00 -1.97 -2.13", "N -1.57 0.79 2.98", "N 1.57 0.79 2.98", "N 0.00 -1.93 2.96", "N 3.14 1.69 0.44", "N -3.14 1.69 0.44", "Al 0.00 3.54 1.03", "N 0.00 -3.74 0.43", "Al 3.13 -1.93 1.03", "Al -3.13 -1.93 1.03", "Al 3.11 1.68 -1.47", "Al -3.11 1.68 -1.47", "Al 0.00 1.70 3.52", "Al -1.56 -1.02 3.52", "Al 1.56 -1.02 3.52", "Al 0.00 -3.73 -1.48", "N 0.00 3.52 -2.10", "N 3.11 -1.92 -2.08", "N -3.11 -1.92 -2.08", "Al 1.56 0.78 -3.98", "Al -1.56 0.78 -3.98", "Al 0.00 -1.93 -4.00"], "highest_saddle": ["Co 0.00 0.00 0.00", "N -0.33 1.05 1.54", "N 1.22 0.10 -1.63", "Al -0.42 1.18 -1.69", "Al 1.35 0.17 1.71", "N 1.25 -1.66 0.95", "Al 1.24 -1.73 -1.00", "Al -1.94 0.17 1.64", "N -1.98 0.13 -1.71", "Al -1.85 -1.62 -0.97", "N -1.88 -1.62 0.95", "Al -0.32 -2.53 1.54", "N -0.33 -2.59 -1.60", "Al 2.73 1.04 -0.93", "N 2.83 1.06 0.98", "Al -0.33 2.87 1.60", "N -0.35 3.00 -1.70", "N -3.45 1.05 0.93", "Al -3.44 1.05 -0.97", "Al 1.27 0.10 -3.52", "N 1.31 0.12 3.57", "Al -0.33 1.05 3.88", "N 1.21 3.74 0.93", "N -1.96 0.12 3.53", "Al 1.21 3.75 -0.96", "Al 2.79 -2.55 1.54", "Al -1.98 0.10 -3.57", "N -0.35 1.08 -3.94", "N 2.80 -2.57 -1.57", "N 2.75 2.83 -1.55", "Al 2.78 2.85 1.55", "N -1.88 3.74 0.93", "N -0.33 -2.53 3.45", "Al -1.90 3.77 -0.97", "Al -0.34 -2.56 -3.49", "N -0.33 -4.33 0.94", "Al -0.34 -4.35 -0.97"]}, "notes_on_the_results": {"doubts": ["The lowest form's or the saddle's largest moves, in the smaller cell and then in HSE06, add up to over 0.8 Å, so HSE06's value is less sure."]}, "warnings_in_any_run_including_those_set_aside": {"cutoff_below_recommended": "The cutoff of 420 eV is below the recommended 500 eV.", "changed_orbitals": "An atom's p, d or f electrons moved to other orbitals or atoms between two SCF runs.", "lost_moment": "An atom or the cell lost its initial magnetic moment.", "changed_spin": "The magnetic moment of an atom or the cell changed by 0.6 Bohr magnetons between two SCF runs.", "neb_electronic_states": "The barrier may be based on energies from two different electronic states.", "neb_end_point": "The last end point is at least 0.536 eV higher than another geometry on the same side of the energy maximum, so the barrier from this end point is underestimated."}, "run_times": ["a first look at one charge, with several r²SCAN relaxations side by side, in our DFT code (97 atoms): 293 s on 16 vCPUs (AMD EPYC).", "a stretch of the search, which is many r²SCAN relaxations and elastic bands, in our DFT code, 6 runs (97 to 301 atoms): 1,181 to 6,648 s each on 16 vCPUs (AMD EPYC).", "r²SCAN single point, in our DFT code, 2 runs (97 atoms): 19 to 22 s each on 16 vCPUs (AMD EPYC).", "r²SCAN single point, at the higher cutoff and on the finer mesh, in our DFT code, 4 runs (301 atoms): 118 to 201 s each on 16 vCPUs (AMD EPYC, Intel Xeon).", "relaxations in r²SCAN and then in HSE06, in our DFT code (97 atoms): 212 s on 16 vCPUs (AMD EPYC).", "elastic bands in r²SCAN and then in HSE06, with their ends' relaxations, in our DFT code, 3 runs (97 atoms): 997 to 1,641 s each on 16 vCPUs (AMD EPYC).", "HSE06 single point, in our DFT code (97 atoms): 119 s on 16 vCPUs (AMD EPYC)."]}